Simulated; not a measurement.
{"formula": "LaOBr", "space_group": "P4/nmm", "property": "relaxed structure and ground state", "method": {"name": "r²SCAN", "program": "ABINIT 10.8.3", "in_general": "The crystal is relaxed with density functional theory in ABINIT, a plane-wave PAW code, using r²SCAN, a meta-GGA functional, with spin. DFT starts from a learned potential's guess (PET-MAD or PET-OMat) where that lies near the starting structure, and from the starting structure too where the guess goes far. A few collinear magnetic orders are tried wherever a moment survives, and the relaxation keeps the starting symmetry unless such an order lowers it. All this is at 0 K, for perfectly ordered crystals, without zero-point energy, spin–orbit coupling, a Hubbard U or long-range dispersion forces. ABINIT's PAW files are the JTH set, which was made with PBE.", "caveats": ["With this program's PAW files, the formation energies of some oxides, nitrides and fluorides lay 0.04 to 0.07 eV per atom from another program's in tests."]}, "values": {"volume_Å3_per_atom": 21.87, "density_g_per_cm3": 5.94, "formation_energy_eV_per_atom": -3.273, "band_gap_eV": 4.3, "least_direct_gap_eV": 4.3, "magnetic_order": "none"}, "structure": {"origin_choice": 2, "cell": {"a": 4.156, "c": 7.6}, "sites": [["La", "2c", 0.25, 0.25, 0.1584], ["O", "2a", 0.75, 0.25, 0], ["Br", "2c", 0.25, 0.25, 0.6413]], "relaxed_in": "r²SCAN", "starting_structure": "a measured one from the Crystallography Open Database", "before_relaxation": {"space_group": "P4/nmm", "origin_choice": 2, "cell": {"a": 4.159, "c": 7.392}, "sites": [["La", "2c", 0.25, 0.25, 0.1622], ["O", "2a", 0.75, 0.25, 0], ["Br", "2c", 0.25, 0.25, 0.6349]]}}, "measured": ["Measured at an unlisted temperature: a = 4.159 Å and c = 7.392 Å (Haeuseler and Jung, Materials Research Bulletin 21, 1291, 1986; COD 1530049). The relaxed volume is 2.7% larger. In the measured cell, the relaxed fractional coordinates put every atom within 0.05 Å of its measured place."], "notes_on_the_results": {"notes": ["Relaxed LaOBr: space group P4/nmm, 6 atoms in the primitive cell, 21.87 Å³ per atom, 5.94 g/cm³", "Neighbours: La has 4 O at 2.40 Å and 5 Br (4 at 3.31 and 1 at 3.67 Å) [1 more Br at 3.93 Å]. O has 4 La at 2.40 Å. Br has 5 La (4 at 3.31 and 1 at 3.67 Å). The shortest La–La distance is 3.80 Å.", "Formation energy: −3.273 eV per atom, from double hcp La (space group P6_3/mmc), O₂ molecules and solid Br₂ (space group Cmce).", "Magnetism: no moments survive from a start with parallel spins.", "Band gap (r²SCAN): 4.30 eV, direct, at Γ."]}, "run_times": {"this_calculation": ["ABINIT, r²SCAN single point, 2 runs (6 atoms): 71 s (75 k-points, spin-polarised, light settings) and 81 s (150 k-points) on 16 vCPUs (AMD EPYC).", "The learned potential PET-OMat, finite-difference Hessian to precondition DFT's relaxation (6 atoms): 9 s on 4 vCPUs (Intel Xeon).", "ABINIT, r²SCAN relaxation (6 atoms, 75 k-points, 4 steps): 2.6 min on 16 vCPUs (AMD EPYC).", "ABINIT, r²SCAN single point with band energies (6 atoms, 64 k-points, bands at 66 k-points): 2.0 min on 16 vCPUs (AMD EPYC).", "Together these used 1.9 vCPU-hours."]}}